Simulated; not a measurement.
{"formula": "Sr2PtZn", "space_group": "Amm2", "property": "relaxed structure and formation energy", "method": {"name": "r²SCAN", "program": "our DFT code", "known_error": "On alloys and other crystals with few anions or none in our tests, it missed measured formation enthalpies by 0.05 eV per atom and volumes by 1.5% on average. Its competing phases and elements may have used any of our builds. Put on one zero, their energies agreed within 0.13 meV per atom in nine of ten, but about one magnetic run in fifty ended in another state."}, "notes": ["A learned potential took the relaxation's first steps, and DFT finished it. No distortion of lower symmetry was looked for, except any that an order of spins or orbitals brings, so the crystal may be unstable against one.", "The values with spin–orbit coupling rest on a further run, with no atom moved. All the others leave it out. In our tests on six compounds, our DFT code and VASP differed by 0.01 eV per atom on average in the coupling's effect on the formation energy.", "The hull is built from a list of measured and predicted phases of these elements, in the same method. Most of those were relaxed by a learned potential and then loosely by DFT, which in a few left the potential's cell as it was.", "In our tests the cohesive energies of 22 transition metals missed by 0.4 eV per atom on average, and a compound carries its elements' errors in proportion.", "The states at the Fermi level are averaged over about 0.1 eV.", "A label such as Sr1 counts that element's sites, in the structure's order.", "The formation energy is relative to fcc Sr (ferromagnetic in r²SCAN, unlike the real metal; the moments lower that metal by about 8 meV per Sr atom), fcc Pt and hcp Zn."], "values": {"formation_energy_eV_per_atom": -0.632, "energy_above_hull_meV_per_atom": 6, "cohesive_energy_eV_per_atom": 3.32, "band_gap_eV": 0.0, "states_at_fermi_level_per_eV_per_atom": 0.51, "unenhanced_sommerfeld_coefficient_mJ_per_K2_per_mol_of_atoms": 1.21, "density_g_per_cm3": 6.33, "volume_Å3_per_atom": 28.56, "magnetic_order": "none", "formation_energy_with_spin_orbit_eV_per_atom": -0.607, "band_gap_with_spin_orbit_eV": 0.0, "states_at_fermi_level_with_spin_orbit_per_eV_per_atom": 0.54, "dimensions_of_bonding": 3, "is_polar": true, "nearest_neighbours_Å": {"Pt–Zn": 2.56, "Sr–Zn": 3.17, "Sr–Pt": 3.21}, "neighbours": {"Sr1": "3 Pt (2 at 3.21 and 1 at 3.42 Å), 4 Zn at 3.32 Å and 6 Sr (2 at 3.91 and 4 at 4.02 Å)", "Sr2": "3 Zn (2 at 3.17 and 1 at 3.48 Å), 4 Pt at 3.30 Å and 6 Sr (2 at 3.91 and 4 at 4.02 Å)", "Pt": "2 Zn at 2.56 Å (120° apart) and 7 Sr (2 at 3.21, 4 at 3.30 and 1 at 3.42 Å)", "Zn": "2 Pt at 2.56 Å (120° apart) and 7 Sr (2 at 3.17, 4 at 3.32 and 1 at 3.48 Å)"}, "lowest_mixture_of_other_formulas": [{"formula": "Sr3Pt2Zn3", "space_group": "Cmcm", "share_of_atoms": 0.533, "formation_energy_eV_per_atom": -0.644, "structure_is_from": "Alexandria"}, {"formula": "Sr7Pt3", "space_group": "Pnma", "share_of_atoms": 0.333, "formation_energy_eV_per_atom": -0.664, "structure_is_from": "the Materials Project"}, {"formula": "Sr4PtZn3", "space_group": "Pmm2", "share_of_atoms": 0.133, "formation_energy_eV_per_atom": -0.419, "structure_is_from": "Alexandria"}], "energy_above_that_mixture_meV_per_atom": -12}, "structure": {"cell": {"a": 4.434, "b": 4.518, "c": 11.404}, "sites": [["Sr", "2a", 0, 0, 0], ["Sr", "2b", 0.5, 0, 0.2827], ["Pt", "2a", 0, 0, 0.6998], ["Zn", "2b", 0.5, 0, 0.5875]], "relaxed_in": "r²SCAN", "before_relaxation": {"source": "a calculated one from the Alexandria database", "space_group": "Amm2", "cell": {"a": 4.44, "b": 4.508, "c": 11.588}, "sites": [["Sr", "2a", 0, 0, 0], ["Sr", "2b", 0.5, 0, 0.2822], ["Pt", "2a", 0, 0, 0.7026], ["Zn", "2b", 0.5, 0, 0.5851]]}}, "notes_on_the_results": {"notes": ["The crystal lies 6 meV per atom above another structure of this formula, one built by analogy with a form of Sr₂PtCu, in space group P2_1/m. That structure has a formation energy of −0.639 eV per atom and 28.5 Å³ per atom, and is listed with 8 atoms in its primitive cell. On its own mesh of k-points, that structure's gap is zero in r²SCAN.", "No lower state came from starting with parallel or opposed spins."]}, "run_times": {"relaxation_and_ground_state": ["The learned potential PET-MAD, first guess at the structure, which DFT may not use (4 atoms): 16 s on 4 vCPUs (AMD EPYC).", "Our DFT code, r²SCAN single point, 9 runs: from 11 s (4 atoms, 256 k-points, light settings) to 57 s (8 atoms, 128 k-points, spin-polarised, light settings) on 4 vCPUs (Intel Xeon), summing to 4.6 min.", "Our DFT code, r²SCAN single point (8 atoms, 128 k-points, spin-polarised, light settings): 15 s on 16 vCPUs (Intel Xeon).", "Our DFT code, r²SCAN relaxation (4 atoms, 320 k-points, 5 steps): 30 s on 4 vCPUs (Intel Xeon).", "Our DFT code, r²SCAN relaxation (4 atoms, 1,944 k-points, 5 steps): 28 s on 16 vCPUs (Intel Xeon).", "Our DFT code, r²SCAN single point with band energies (4 atoms, 420 k-points, bands at 304 k-points): 32 s on 4 vCPUs (Intel Xeon).", "Our DFT code, r²SCAN single point with density of states (4 atoms, 1,500 k-points): 39 s on 4 vCPUs (Intel Xeon).", "Our DFT code, r²SCAN+SOC single point with density of states (4 atoms, 1,500 k-points): 49 s on 16 vCPUs (Intel Xeon).", "Together these used 51 vCPU-minutes."]}}